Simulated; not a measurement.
{"material": "amorphous SiO₂/largely crystalline HfO₂ with an oxide layer of 50% P and 50% Y", "family": "dipole layers between amorphous silica and largely crystalline hafnia", "design": {"dopant": "P", "codopant": "Y", "share": 50}, "added_cations_1e14_per_cm2": {"P": 3.63, "Y": 3.63}, "method": "Learned potentials made this structure. NEP89 quenched the two films, and PET-MAD relaxed them, and then, with every mass set to 25 u, melted the middle of the stack at 5000 K, held it at 3200 K for 4.5 ps, cooled it to 1400 K in 9 ps and then to 100 K, and relaxed it. r²SCAN at 500 eV (PAW, Γ point, dipole correction) then relaxed it for up to 12 steps, towards 0.12 eV/Å. Atoms tagged 0 stayed where the potentials put them, and those tagged 2 moved as one body. A threshold shift is the vacuum step of a blank, which is the same stack with a layer of HfO₂, less this stack's. In trials with P alone, no chain of bonds joined the silica to the hafnia in 3 of 16 cells. The shift of such a cell is that of two separate faces with the oxide between them, and not of a bonded gate stack.", "check_against_measurements": "This method missed its check: for six elements, differences between mean shifts were 0.32 V off, where 0.25 was allowed and predicting no change gives 0.44. That supports a large change's direction, and not its size. The other quantities are unchecked. No measured shift was compared for P. Measured with Y alone, in other stacks: −0.14 V for 0.1 nm of its oxide, and −0.22 V for 0.7 nm (Zheng et al., IEEE Transactions on Electron Devices, 2022).", "limits": "There is no silicon channel, gate metal or fixed charge, and the layer was put at the interface by hand. The potentials have no explicit long-range electrostatics. PET-MAD's energies favour large dipoles more than r²SCAN's do, so it probably exaggerates differences between layers. The slab's free faces can set its gap.", "note": "This is one small glass. Its step scatters by about 0.8 V from glass to glass, so only the mean of many is a prediction. A state's shares are as the DFT code divides it among the atoms, and another division would give other shares.", "caution": "Some of these results are doubtful; see the notes after them.", "zero_of_the_shifts": "The blank only adds HfO₂ to HfO₂, which should shift nothing, yet its vacuum step lies 0.26 ± 0.05 V from that of the stack with no layer, for an unknown cause. So the zero of these shifts is unsure by about that much, and those from the blank were mostly more negative than the measured ones.", "threshold_shift_of_all_cells_V": {"mean": -0.352, "standard_error": 0.103, "cells": 126, "mean_from_the_stack_with_no_layer": -0.091}, "r2SCAN": {"vacuum_step_hafnia_less_silica_eV": -0.757, "slab_gap_eV": 4.473, "highest_filled_state_shares": {"O": 0.96, "Si": 0.0, "Hf": 0.04, "P": 0.01, "Y": 0.0}, "lowest_empty_state_shares": {"O": 0.39, "Si": 0.0, "Hf": 0.61, "P": 0.0, "Y": 0.0}, "threshold_shift_V": -0.861, "largest_force_left_eV_per_angstrom": 0.052, "dopants": {"P": {"effective_coordination_number": 3.97, "oxygen_bond_angstrom": 1.538, "share_of_its_oxygens_on_Si": 0.19, "share_of_its_oxygens_on_Hf": 0.5}, "Y": {"effective_coordination_number": 4.69, "oxygen_bond_angstrom": 2.228, "share_of_its_oxygens_on_Si": 0.33, "share_of_its_oxygens_on_Hf": 0.33}}, "Si_O_Si_bridges": 43, "oxygens_on_one_Si": 10, "O_O_bonds": 0}, "structure_from_the_learned_potentials": {"cell_angstrom": [10.5, 10.5, 30.0], "elements": "O O O O O O Si Si O Si Si O Si Si O O O Si O O O O O Si O Si O O O O O O Si O O Si Si Si O Si O O O O Si O O O Si O O Si Si Si O Si O O O Si O Si O O O Si O O O Si O O O Hf O Hf O O Hf O O O O O Hf Hf O O O O O O Hf O Hf O O O O Hf O O O O O O Hf Hf Hf Hf O O Hf O O O Hf Hf O O O Hf O O O Hf Hf Hf O Hf O O O Hf Hf O O Hf O O O O O Hf O O P Y O O O O Y O P O P O P O O O O O O Y O Y", "tags": "010010110101110000001111100001100101110110010101000011100010001111111111211221122212122212112112111122211112121122222122212122222121121112112111111111111111111111111111", "positions_angstrom": [[6.141, 8.973, 7.447], [6.963, 2.713, 17.218], [9.391, 1.949, 9.207], [10.166, 5.298, 6.401], [0.906, 7.658, 9.956], [6.963, 2.756, 8.56], [8.352, 3.229, 9.354], [0.879, 9.679, 12.951], [1.742, 6.793, 5.629], [4.804, 8.864, 10.553], [8.683, 5.002, 7.007], [8.516, 0.315, 11.292], [4.9, 2.091, 12.316], [3.646, 8.737, 13.311], [5.403, 3.307, 6.602], [3.148, 7.397, 7.806], [1.824, 9.548, 8.13], [3.17, 6.574, 6.401], [3.683, 3.306, 8.58], [4.172, 9.455, 9.196], [6.242, 9.453, 11.026], [6.221, 1.2, 12.497], [9.313, 6.318, 11.033], [3.643, 3.316, 10.18], [4.825, 7.283, 10.335], [0.199, 6.823, 6.151], [8.494, 9.266, 6.723], [4.538, 7.1, 5.673], [6.724, 8.22, 5.152], [2.263, 2.704, 10.791], [3.317, 2.22, 20.456], [7.877, 6.436, 6.786], [0.592, 8.653, 8.717], [0.984, 2.525, 13.132], [10.077, 9.801, 9.2], [9.002, 0.41, 9.703], [0.207, 7.08, 11.279], [6.473, 9.232, 14.809], [7.638, 0.006, 8.961], [8.091, 5.266, 11.493], [4.958, 8.886, 14.199], [3.407, 5.007, 6.653], [8.854, 4.558, 8.58], [7.991, 5.392, 13.074], [5.357, 8.448, 6.09], [5.114, 5.429, 14.804], [4.016, 9.436, 6.432], [2.253, 9.403, 13.879], [8.147, 7.855, 5.941], [7.968, 3.675, 6.322], [6.979, 1.038, 6.614], [7.304, 10.127, 7.435], [1.974, 1.796, 12.137], [5.247, 5.764, 10.065], [7.374, 9.718, 13.477], [4.506, 4.257, 7.568], [0.11, 7.644, 7.553], [5.345, 5.358, 8.482], [7.373, 7.897, 15.189], [3.329, 9.028, 7.881], [9.567, 7.525, 5.173], [6.842, 2.643, 6.95], [8.333, 3.725, 10.91], [10.281, 10.028, 14.081], [3.811, 9.222, 11.789], [7.088, 10.407, 12.036], [4.04, 4.833, 10.666], [3.209, 7.168, 13.195], [6.7, 5.653, 10.745], [4.143, 4.328, 14.226], [0.167, 8.35, 12.31], [1.247, 0.31, 11.854], [10.367, 3.493, 24.846], [2.606, 2.324, 16.622], [1.357, 10.315, 18.859], [10.365, 10.184, 23.321], [5.115, 9.065, 23.034], [7.039, 5.074, 21.053], [5.314, 6.343, 20.709], [5.115, 6.343, 22.834], [5.116, 3.814, 23.024], [6.863, 3.494, 24.844], [5.018, 3.476, 13.135], [8.615, 9.069, 23.028], [5.041, 0.796, 20.639], [6.865, 4.932, 23.315], [10.368, 6.3, 24.786], [10.363, 1.05, 24.798], [8.725, 1.203, 16.188], [1.614, 9.064, 23.029], [10.236, 5.182, 21.223], [3.332, 10.234, 21.241], [1.614, 7.591, 24.418], [4.964, 10.348, 18.91], [3.276, 3.925, 19.258], [8.616, 3.818, 23.032], [6.909, 0.155, 21.239], [10.263, 7.696, 20.435], [7.044, 5.565, 17.546], [5.439, 1.011, 17.469], [5.123, 1.092, 22.837], [8.615, 6.346, 22.832], [3.362, 8.74, 24.848], [0.234, 2.226, 20.604], [2.096, 7.481, 19.138], [8.472, 2.964, 20.051], [6.914, 3.83, 19.123], [1.615, 2.344, 24.423], [8.533, 6.617, 20.778], [5.114, 7.593, 24.421], [3.327, 5.476, 21.121], [8.772, 0.025, 19.035], [10.367, 4.93, 23.315], [3.366, 6.297, 24.79], [1.62, 6.341, 22.832], [10.363, 8.741, 24.845], [3.365, 10.178, 23.32], [10.384, 3.652, 19.315], [6.864, 6.3, 24.789], [6.866, 8.742, 24.847], [8.616, 1.098, 22.837], [1.726, 0.852, 20.603], [1.617, 3.811, 23.028], [6.273, 10.3, 15.992], [3.366, 3.491, 24.845], [3.366, 4.93, 23.315], [8.614, 7.596, 24.417], [5.117, 2.346, 24.419], [3.368, 1.049, 24.789], [10.142, 9.181, 18.978], [1.611, 1.091, 22.84], [6.862, 7.608, 20.854], [4.216, 2.748, 17.847], [6.865, 10.184, 23.322], [8.702, 1.064, 20.704], [0.003, 8.81, 16.979], [6.078, 2.097, 19.512], [8.616, 2.346, 24.423], [1.149, 1.185, 15.889], [10.372, 10.302, 21.154], [6.87, 1.051, 24.797], [1.019, 6.699, 14.426], [8.409, 3.469, 15.263], [1.393, 6.393, 20.746], [4.557, 7.364, 19.151], [9.391, 3.229, 17.54], [8.399, 6.266, 17.803], [7.195, 5.515, 15.047], [3.47, 1.424, 12.737], [2.702, 4.889, 13.562], [3.463, 3.33, 15.246], [3.306, 7.981, 17.016], [2.025, 9.717, 16.737], [1.595, 2.89, 18.271], [1.992, 6.221, 13.378], [3.296, 5.604, 17.87], [3.333, 7.081, 18.241], [5.169, 4.684, 19.527], [8.377, 2.621, 16.558], [3.678, 0.625, 16.565], [1.435, 4.911, 19.485], [8.425, 7.626, 18.494], [1.269, 6.05, 12.002], [8.943, 5.356, 18.99], [9.155, 6.226, 16.473], [9.673, 8.056, 15.186], [4.844, 2.373, 10.724], [10.11, 1.681, 14.517]]}, "structure_after_r2SCAN": {"cell_angstrom": [10.5, 10.5, 30.0], "elements": "O O O O O O Si Si O Si Si O Si Si O O O Si O O O O O Si O Si O O O O O O Si O O Si Si Si O Si O O O O Si O O O Si O O Si Si Si O Si O O O Si O Si O O O Si O O O Si O O O Hf O Hf O O Hf O O O O O Hf Hf O O O O O O Hf O Hf O O O O Hf O O O O O O Hf Hf Hf Hf O O Hf O O O Hf Hf O O O Hf O O O Hf Hf Hf O Hf O O O Hf Hf O O Hf O O O O O Hf O O P Y O O O O Y O P O P O P O O O O O O Y O Y", "tags": "010010110101110000001111100001100101110110010101000011100010001111111111211221122212122212112112111122211112121122222122212122222121121112112111111111111111111111111111", "positions_angstrom": [[6.141, 8.973, 7.447], [7.022, 2.342, 17.14], [9.391, 1.949, 9.207], [10.166, 5.298, 6.401], [0.945, 7.615, 9.906], [6.963, 2.756, 8.56], [8.353, 3.222, 9.347], [0.989, 9.473, 12.964], [1.742, 6.793, 5.629], [4.834, 8.805, 10.517], [8.683, 5.002, 7.007], [8.548, 0.248, 11.285], [4.971, 1.952, 12.285], [3.74, 8.526, 13.257], [5.403, 3.307, 6.602], [3.148, 7.397, 7.806], [1.824, 9.548, 8.13], [3.17, 6.574, 6.401], [3.683, 3.306, 8.58], [4.172, 9.455, 9.196], [6.31, 9.328, 10.939], [6.25, 1.011, 12.482], [9.358, 6.247, 10.97], [3.696, 3.222, 10.184], [4.785, 7.226, 10.294], [0.199, 6.823, 6.151], [8.494, 9.266, 6.723], [4.538, 7.1, 5.673], [6.724, 8.22, 5.152], [2.324, 2.585, 10.794], [3.422, 1.752, 20.333], [7.877, 6.436, 6.786], [0.592, 8.653, 8.717], [1.028, 2.43, 13.122], [10.077, 9.801, 9.2], [9.006, 0.405, 9.702], [0.284, 6.943, 11.204], [6.58, 8.935, 14.721], [7.638, 0.006, 8.961], [8.125, 5.239, 11.478], [5.061, 8.565, 14.139], [3.407, 5.007, 6.653], [8.854, 4.558, 8.58], [8.09, 5.345, 13.058], [5.357, 8.448, 6.09], [5.143, 5.304, 14.744], [4.016, 9.436, 6.432], [2.36, 9.168, 13.879], [8.147, 7.855, 5.941], [7.968, 3.675, 6.322], [6.979, 1.038, 6.614], [7.304, 10.127, 7.435], [2.033, 1.688, 12.154], [5.272, 5.719, 10.078], [7.431, 9.479, 13.387], [4.506, 4.257, 7.568], [0.11, 7.644, 7.553], [5.345, 5.358, 8.482], [7.493, 7.622, 15.101], [3.329, 9.028, 7.881], [9.567, 7.525, 5.173], [6.842, 2.643, 6.95], [8.311, 3.695, 10.898], [10.359, 9.742, 14.077], [3.897, 9.166, 11.791], [7.136, 10.248, 11.998], [4.13, 4.724, 10.693], [3.272, 6.982, 12.993], [6.73, 5.671, 10.754], [4.228, 4.165, 14.151], [0.307, 8.163, 12.277], [1.321, 0.174, 11.925], [10.505, 2.981, 24.765], [2.748, 2.0, 16.455], [1.517, 9.868, 18.791], [10.503, 9.672, 23.24], [5.253, 8.553, 22.952], [7.169, 4.574, 20.955], [5.429, 5.877, 20.627], [5.253, 5.831, 22.753], [5.254, 3.302, 22.943], [7.001, 2.982, 24.762], [5.171, 3.332, 13.097], [8.753, 8.557, 22.947], [5.189, 0.303, 20.54], [7.003, 4.42, 23.233], [10.506, 5.788, 24.705], [10.501, 0.538, 24.716], [8.752, 0.903, 16.014], [1.752, 8.552, 22.948], [10.356, 4.686, 21.147], [3.482, 9.756, 21.161], [1.752, 7.079, 24.337], [5.05, 9.925, 18.786], [3.394, 3.491, 19.168], [8.754, 3.306, 22.951], [7.054, -0.32, 21.136], [10.386, 7.216, 20.41], [7.178, 5.193, 17.505], [5.523, 0.636, 17.381], [5.261, 0.58, 22.756], [8.753, 5.834, 22.75], [3.5, 8.228, 24.767], [0.37, 1.74, 20.452], [2.155, 7.03, 19.082], [8.606, 2.469, 19.91], [7.031, 3.385, 19.062], [1.753, 1.832, 24.341], [8.673, 6.131, 20.712], [5.252, 7.081, 24.34], [3.454, 4.984, 21.042], [8.967, -0.434, 18.942], [10.505, 4.418, 23.234], [3.504, 5.785, 24.709], [1.758, 5.829, 22.751], [10.501, 8.229, 24.764], [3.503, 9.666, 23.239], [10.511, 3.174, 19.17], [7.002, 5.788, 24.708], [7.004, 8.23, 24.765], [8.754, 0.586, 22.756], [1.875, 0.378, 20.542], [1.755, 3.299, 22.947], [6.389, 9.989, 15.907], [3.504, 2.979, 24.764], [3.504, 4.418, 23.234], [8.752, 7.084, 24.335], [5.255, 1.834, 24.338], [3.506, 0.537, 24.708], [10.322, 8.705, 18.93], [1.749, 0.579, 22.758], [6.992, 7.107, 20.782], [4.326, 2.367, 17.717], [7.003, 9.672, 23.24], [8.864, 0.586, 20.611], [0.159, 8.406, 16.906], [6.155, 1.675, 19.44], [8.754, 1.834, 24.342], [1.274, 0.85, 15.774], [10.516, 9.814, 21.073], [7.008, 0.539, 24.716], [1.137, 6.43, 14.292], [8.364, 3.199, 15.164], [1.504, 5.902, 20.682], [4.618, 6.945, 19.128], [9.46, 2.877, 17.378], [8.547, 5.865, 17.739], [7.227, 5.272, 15.008], [3.531, 1.336, 12.742], [2.828, 4.681, 13.378], [3.544, 3.147, 15.144], [3.39, 7.603, 16.991], [2.154, 9.374, 16.675], [1.703, 2.5, 18.092], [2.091, 6.0, 13.212], [3.386, 5.201, 17.801], [3.411, 6.673, 18.19], [5.284, 4.256, 19.416], [8.402, 2.308, 16.421], [3.798, 0.284, 16.401], [1.555, 4.428, 19.426], [8.589, 7.216, 18.441], [1.337, 5.85, 11.846], [9.128, 4.938, 18.889], [9.254, 5.873, 16.383], [9.79, 7.712, 15.118], [4.888, 2.244, 10.691], [10.224, 1.394, 14.464]]}, "notes_on_the_results": {"known_limit": "The melt's height was fixed by an assumed volume for each oxide, mostly near its crystal's, so the added thickness largely repeats that input, and says little about which volumes suit a glass. Also, the blank's own HfO₂ opens about two Si–O–Si bridges a cell, and leaves about four more oxygens on one Si, so a gain in bridges against the blank needn't mean that a layer makes any. "}, "run_times": ["melt and quench of 2 cells with the learned potential PET-MAD, 64 runs (168 atoms): 2,067 to 4,628 s each on 4 vCPUs (AMD EPYC, Intel Xeon).", "r²SCAN relaxation, 128 runs (168 atoms): 126 to 1,154 s each on 16 vCPUs (AMD EPYC, Intel Xeon).", "HSE06 single point, 4 runs (168 atoms): 426 to 1,003 s each on 16 vCPUs (AMD EPYC, Intel Xeon)."]}